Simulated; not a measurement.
{"what": "Modifying a surface, as before an etch: O replaced by 2 Cl, on bare amorphous InGaZnO₄", "coverage": "1 exchange in the cell, which is 0.9 per nm²", "series": "The coverage changes, through 1, 2, 4, 7 and 9 in the cell.", "method": "Plane-wave PAW DFT in our DFT code, with a smooth cutoff centred on 570 eV, a Γ-centred 2×2 mesh, a dipole correction, and Gaussian smearing of 0.02 eV, extrapolated to zero. Slabs and gases were relaxed in r²SCAN+rVV10. RPBE, rev-vdW-DF2 and HSE06 are single points on the r²SCAN+rVV10 structures and lattice, and of those only rev-vdW-DF2 has dispersion. The cell keeps the untreated lattice, so a modified layer can be strained. Energies have no zero-point, thermal or spin–orbit terms, and none is a barrier. Each slab's energy had a search for lower electronic states, spin-polarised ones included (a lighter one in HSE06). Each gas is the lowest of a few shapes, in each functional's own lowest spin, which needn't be the measured ground state.", "starting_surface": "Ga₁₂In₁₂Zn₁₂H₆O₅₁, over 116.4 Å². The slab was cut from a glass that the learned potential PET-MAD-S 1.6 quenched from the melt, and that r²SCAN+rVV10 relaxed to zero stress. Its lower part is held, and carries three split water molecules. That potential placed the water, and annealed the slab, and r²SCAN+rVV10 then chose among several forms. This is one patch of 1.2 nm² of one glass, whose sites differ from each other and from other patches'.", "search": "Basin hopping with short anneals, on the learned potentials PET-MAD-XS and PET-MAD-S (1.6), which have no spin, tried 5,290 structures, with the added atoms on the surface, in its bonds and beneath it. The lowest structures with other added elements were also tried here, first on a learned potential. The surface's own atoms could move, but none was added or lost beyond the exchange, which fixes only the net composition. A structure didn't count if a molecule had come off, if two like added atoms had bonded, if one lay among the held atoms, or if it stood over 6 Å above the starting top. DFT calculated 16 of them and relaxed 6, with PET-MAD-S choosing the optimiser's steps. The lowest in this cell needn't be the real surface's form, nor one that it can reach.", "known_errors": "This surface's values haven't been checked against measurements. On elemental metals, r²SCAN+rVV10 overbound 14 measured adatoms by a mean 12% of their bonds (0.41 eV), and RPBE erred by 5%. Against nine measured enthalpies of reactions among main-group gases, the bare electronic energies were off by a mean 2% (0.16 eV) in r²SCAN+rVV10, 8% in RPBE, 5% in rev-vdW-DF2 and 2% in HSE06. Against four of tungsten's fluorides, which also lack spin–orbit coupling, r²SCAN+rVV10 overbound by a mean 7% (0.9 eV). Removal energies haven't been checked against measurements, and aren't etch rates. They can jump by several eV between coverages, with how well the hole heals. Of about 1,600 whose remaining atoms another calculation also reached, a fifth were over 10% lower with the rest in its lowest known form. RPBE's removal energies can be far below the others'. In one test each on Si, TiN and HfO₂, relaxing the slabs in RPBE at its own volume raised them by 1, 5 and 19% (up to 0.65 eV), which closed under a fifth of that difference. A second search, twice as hard and from another seed, ended over 0.05 eV a cell above or below the first in 3 of 78 plain overlayers, and in 33 of 76 rebuilt layers. Those 33 differed by a median 3% of the mean reaction energy (0.04 eV), and four by over 10%. On the same structures and one k-point, VASP differed from our DFT code by a mean 0.7% in both 173 reaction energies (0.01 eV) and 100 removal energies (0.03 eV).", "lowest_structure_in_r²SCAN+rVV10": "The added atoms lie on the surface, and break none of its back bonds.", "reaction_energies_eV (negative is downhill)": [{"reaction": "O(surface) + 2 HCl(g) → 2 Cl(surface) + H₂O(g)", "mean_from_the_starting_surface": {"r²SCAN+rVV10": -3.05, "RPBE": -2.26, "rev-vdW-DF2": -2.68, "HSE06": -2.81}, "methods_on_its_sign": "they agree"}, {"reaction": "O(surface) + Cl₂(g) → 2 Cl(surface) + 1/2 O₂(g)", "mean_from_the_starting_surface": {"r²SCAN+rVV10": -2.49, "RPBE": -1.71, "rev-vdW-DF2": -1.98, "HSE06": -2.16}, "methods_on_its_sign": "they agree"}], "taking_off_an_atom": {"about": "The energy to take one atom of the surface into the gas, alone or with ligands from within 5 Å. PET-MAD-S ranked up to 12 unlike atoms that have enough within that reach, mostly with only their own and the nearest others, and DFT relaxed what the easiest of those left behind. That had no further search, so each value is an upper bound on its reaction's energy in this cell. A lone atom was taken from a modified site. Bonds and moves are net changes, since a like atom can drop into the hole. Only these products were tried.", "from_this_surface": [{"leaves_as": "ZnCl₂(g)", "its_unpaired_electrons_in_r²SCAN+rVV10": 0, "energy_eV": {"r²SCAN+rVV10": 4.43, "RPBE": 2.78, "rev-vdW-DF2": 3.74, "HSE06": 3.81}, "methods_on_the_sign": "they agree", "bonds_cut": {"Zn–O": 2, "Zn–Cl": 3}, "net_bonds_gained_by_the_rest": {"Ga–O": 1}, "its_ligands": "It had 2 of its 2 ligands already.", "atoms_tried": 3, "largest_move_of_the_rest_Å": 0.6}]}, "the_modified_layer": {"about": "All in r²SCAN+rVV10, as means over each group. For the surface's own atoms, two numbers are the values before and after the modification. Bonds are judged by distance. A back bond joins two of the starting surface's atoms, other than H and terminal groups, and counts as broken once it's 25% longer or another atom has gone into it. ICOHP (more negative for a stronger covalent bond, and not a bond energy) and the bond order ICOBI come from our DFT code's own, still provisional projection, and compare only between bonds of the same elements. Bader's charges are left out where their basins are in doubt. Löwdin's depend on the projection, and show only trends.", "added_atoms": [{"atoms": "1 Cl, bonded to 3 Zn", "height_over_those_Å": 1.04, "Bader_charge_e": -0.62, "Löwdin_charge_e": -0.56, "Cl–Zn": {"length_Å": 2.44, "range_Å": [2.35, 2.48], "ICOHP_eV": -1.28, "ICOBI": 0.18}}, {"atoms": "1 Cl, bonded to 2 Zn", "height_over_those_Å": 1.64, "Bader_charge_e": -0.58, "Löwdin_charge_e": -0.54, "Cl–Zn": {"length_Å": 2.279, "ICOHP_eV": -1.9, "ICOBI": 0.28}}], "lowest_and_highest_added_atom_over_the_starting_top_Å": [-1.17, 0.44], "mean_distance_to_the_nearest_like_added_atom_Å": {"Cl": 3.88}, "the_surface's_atoms": [{"atoms": "3 Zn, bonded to 1 Cl of the added atoms", "rise_Å": 0.04, "Bader_charge_e": [1.29, 1.28], "change_of_Löwdin_charge_e": -0.02, "back_bonds_an_atom": {"before": 3.3, "kept": 2.7, "lost_in_the_exchange": 0.7, "new": {"O": 0.3}}, "kept_back_bonds": {"to": "O", "length_Å": [1.95, 1.952], "ICOHP_eV": [-1.87, -1.85], "ICOBI": [0.251, 0.243]}}, {"atoms": "1 Zn, bonded to 2 Cl of the added atoms", "rise_Å": 0.6, "Bader_charge_e": [1.28, 1.27], "change_of_Löwdin_charge_e": -0.03, "back_bonds_an_atom": {"before": 3.0, "kept": 2.0, "lost_in_the_exchange": 1.0}, "kept_back_bonds": {"to": "O", "length_Å": [1.943, 1.907], "ICOHP_eV": [-1.93, -1.98], "ICOBI": [0.256, 0.256]}}], "broken_back_bonds_in_the_cell": 0}, "levels_eV": {"about": "The edges are the highest filled and lowest empty levels on the mesh, from the vacuum over the top face. The whole slab's are often states of its untreated back, so the upper half's take only levels with a third or more of their weight above about the starting slab's middle, and can jump by 1 eV or more as a level crosses that share. They are a thin slab's, which may be surface states, and aren't the bulk's ionisation energy or electron affinity.", "edges": {"r²SCAN+rVV10": {"before": {"whole_slab": [-7.22, -5.3], "upper_half": [-7.22, -5.3]}, "after": {"whole_slab": [-7.31, -5.47], "upper_half": [-7.31, -5.47]}}, "HSE06": {"before": {"whole_slab": [-8.01, -4.99], "upper_half": [-8.01, -4.99]}, "after": {"whole_slab": [-8.11, -5.19], "upper_half": [-8.11, -5.19]}}}, "rise_of_the_vacuum_level_over_the_held_atoms'_potential": {"r²SCAN+rVV10": 0.21, "RPBE": 0.22, "rev-vdW-DF2": 0.18, "HSE06": 0.23}}, "other_structures": {"others_that_r²SCAN+rVV10_relaxed_to_within_0.01_to_0.2_eV_a_cell": 1, "some_with_other_sites_or_bonds (which needn't be the next lowest)": [{"r²SCAN+rVV10_energy_above_this_one_eV_a_cell": 0.09, "added_atoms": "1 Cl bonded to 1 Ga; 1 Cl bonded to 1 In and 1 Zn. Broken bonds of the surface's own: 1. New ones: 2."}]}, "structure": {"about": "Relaxed in r²SCAN+rVV10, in Cartesian Å, and without its 62 deepest atoms.", "cell": [[10.829, 0.0, 0.0], [0.318, 10.751, 0.0], [0.0, 0.0, 31.0]], "added": ["Cl 10.36 10.18 13.80", "Cl 2.73 8.70 12.19"], "others": ["O 0.52 3.88 13.33", "O 7.35 7.83 12.95", "O 10.39 6.84 12.59", "Zn 0.27 8.52 12.42", "O 3.91 3.31 12.41", "In 1.95 3.08 12.20", "Ga 10.79 5.09 12.16", "Ga 8.56 6.76 12.12", "Zn 9.10 0.24 11.88", "O 8.89 4.95 11.79", "Ga 7.17 8.94 11.53", "O 9.47 2.01 11.36", "O 7.62 10.68 11.23", "Ga 8.31 3.40 11.02", "O 6.57 2.90 10.93", "Zn 1.75 10.41 10.90", "O 1.48 1.52 10.89", "Ga 4.72 3.27 10.84", "O 10.75 9.64 10.83", "O 1.21 4.71 10.78", "O 8.46 7.83 10.57", "O 5.94 8.50 10.20", "Zn 4.09 8.68 10.11", "O 4.41 1.66 9.88", "In 6.48 1.18 9.68", "In 10.66 2.05 9.59", "O 4.27 4.55 9.59", "O 2.95 10.20 9.35", "O 9.00 3.40 9.26", "In 2.39 5.42 9.24"]}, "run_times": ["r²SCAN+rVV10 relaxation of the starting surface in our DFT code, with other functionals' single points (93 atoms): 1,005 s on 16 vCPUs (Intel Xeon).", "r²SCAN+rVV10 relaxations of a gas in our DFT code, with other functionals' single points, 5 runs (2 to 3 atoms): 93 to 800 s each on 8 vCPUs (AMD EPYC).", "relaxations with the treatment undone, on the learned potential PET-MAD-S (1.6): 112 s on 16 vCPUs (Intel Xeon Platinum 8488C).", "HSE06 single points in our DFT code, from r²SCAN+rVV10's states (93 atoms): 36 s on one H200.", "basin hopping on the learned potentials PET-MAD-XS and PET-MAD-S (1.6), 2 runs (94 atoms): 784 to 975 s each on 16 vCPUs (AMD EPYC).", "r²SCAN+rVV10 relaxations of a coverage's candidates in our DFT code, with other functionals' single points (94 atoms): 1,234 s on 16 vCPUs (AMD EPYC).", "relaxations with a learned potential, and not DFT (94 atoms): 1 s on one shared H100.", "r²SCAN+rVV10 relaxations of the surfaces that products leave behind, in our DFT code, with other functionals' single points (91 atoms): 428 s on 16 vCPUs (AMD EPYC).", "HSE06 single points in our DFT code, from r²SCAN+rVV10's states (94 atoms): 1,028 s on 32 vCPUs (AMD EPYC)."]}